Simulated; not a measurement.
{"what": "Modifying a surface, as before an etch: added S, on bare NbN(100)", "coverage": "2 S atoms in the cell, which is 2.6 per nm², or 1/4 for each (1×1) cell of the unreconstructed face", "series": "The coverage changes, through 1, 2, 4, 6, 8 and 12 in the cell.", "method": "Plane-wave PAW DFT in our DFT code, with a smooth cutoff centred on 570 eV, a shifted 4×4 mesh, a dipole correction, and Gaussian smearing of 0.2 eV, extrapolated to zero. Slabs and gases were relaxed in r²SCAN+rVV10. RPBE and rev-vdW-DF2 are single points on the r²SCAN+rVV10 structures and lattice, and of those only rev-vdW-DF2 has dispersion. The cell keeps the untreated lattice, so a modified layer can be strained. Energies have no zero-point, thermal or spin–orbit terms, and none is a barrier. Each slab's energy had a search for lower electronic states, spin-polarised ones included. Each gas is the lowest of a few shapes, in each functional's own lowest spin, which needn't be the measured ground state.", "starting_surface": "Nb₃₂N₃₂, over 77.5 Å². The slab was cut from the bulk crystal, with 4 atomic layers. The lowest 2 are held at the bulk's places.", "search": "Basin hopping with short anneals, on the learned potentials PET-MAD-XS and PET-MAD-S (1.6), which have no spin, tried 5,960 structures, with the added atoms on the surface, in its bonds and beneath it. The lowest structures with other added elements were also tried here, first on a learned potential. The surface's own atoms could move, but none was added or lost. A structure didn't count if a molecule had come off, if two like added atoms had bonded, if one lay among the held atoms, or if it stood over 6 Å above the starting top. DFT calculated 6 of them and relaxed 4, with PET-MAD-S choosing the optimiser's steps. DFT ranked them without spin, apart from the few that had a search for lower states, and then tried 2 of the others again with spin. The lowest in this cell needn't be the real surface's form, nor one that it can reach.", "known_errors": "This surface's values haven't been checked against measurements. On elemental metals, r²SCAN+rVV10 overbound 14 measured adatoms by a mean 12% of their bonds (0.41 eV), and RPBE erred by 5%. Against nine measured enthalpies of reactions among main-group gases, the bare electronic energies were off by a mean 2% (0.16 eV) in r²SCAN+rVV10, 8% in RPBE, 5% in rev-vdW-DF2 and 2% in HSE06. Against four of tungsten's fluorides, which also lack spin–orbit coupling, r²SCAN+rVV10 overbound by a mean 7% (0.9 eV). Removal energies haven't been checked against measurements, and aren't etch rates. They can jump by several eV between coverages, with how well the hole heals. Of about 1,600 whose remaining atoms another calculation also reached, a fifth were over 10% lower with the rest in its lowest known form. RPBE's removal energies can be far below the others'. In one test each on Si, TiN and HfO₂, relaxing the slabs in RPBE at its own volume raised them by 1, 5 and 19% (up to 0.65 eV), which closed under a fifth of that difference. A second search, twice as hard and from another seed, ended over 0.05 eV a cell above or below the first in 3 of 78 plain overlayers, and in 33 of 76 rebuilt layers. Those 33 differed by a median 3% of the mean reaction energy (0.04 eV), and four by over 10%. On the same structures and one k-point, VASP differed from our DFT code by a mean 0.7% in both 173 reaction energies (0.01 eV) and 100 removal energies (0.03 eV). Lower structures can still have been missed. A rebuilt layer's shift of levels depends on the structure that its search ended in, which all the methods share. In 76 such layers a second search moved it by a mean 22% (0.24 eV) in r²SCAN+rVV10, and by up to 2 eV, with a change of sign. It moved 78 plain overlayers' shifts by a mean 4%, and seven of those by 0.05 to 0.5 eV.", "lowest_structure_in_r²SCAN+rVV10": "Back bonds broken in the cell: 2. Added atoms that lie beneath a neighbour: 0.", "reaction_energies_eV (negative is downhill)": [{"reaction": "1/2 S₂(g) → S(surface)", "mean_from_the_starting_surface": {"r²SCAN+rVV10": -1.97, "RPBE": -1.47, "rev-vdW-DF2": -1.76}, "methods_on_its_sign": "they agree", "mean_from_1_to_2_in_the_cell": {"r²SCAN+rVV10": -1.99, "RPBE": -1.45, "rev-vdW-DF2": -1.79}}, {"reaction": "S(g) → S(surface)", "mean_from_the_starting_surface": {"r²SCAN+rVV10": -4.39, "RPBE": -3.81, "rev-vdW-DF2": -4.22}, "methods_on_its_sign": "they agree"}, {"reaction": "H₂S(g) → S(surface) + H₂(g)", "mean_from_the_starting_surface": {"r²SCAN+rVV10": -1.15, "RPBE": -0.7, "rev-vdW-DF2": -0.99}, "methods_on_its_sign": "they agree"}], "taking_off_an_atom": {"about": "The energy to take one atom of the surface into the gas, alone or with ligands from within 5 Å. PET-MAD-S ranked up to 12 unlike atoms that have enough within that reach, mostly with only their own and the nearest others, and DFT relaxed what the easiest of those left behind. That had no further search, so each value is an upper bound on its reaction's energy in this cell. A lone atom was taken from a modified site. Bonds and moves are net changes, since a like atom can drop into the hole. Only these products were tried.", "from_this_surface": [{"leaves_as": "NbS(g)", "its_unpaired_electrons_in_r²SCAN+rVV10": 3, "energy_eV": {"r²SCAN+rVV10": 7.15, "RPBE": 5.71, "rev-vdW-DF2": 7.33}, "methods_on_the_sign": "they agree", "bonds_cut": {"Nb–N": 4}, "its_ligands": "It had 1 of its 1 ligand already.", "atoms_tried": 2, "largest_move_of_the_rest_Å": 0.19}], "from_the_starting_surface": [{"leaves_as": "Nb(g)", "its_unpaired_electrons_in_r²SCAN+rVV10": 5, "energy_eV": {"r²SCAN+rVV10": 8.64, "RPBE": 7.92, "rev-vdW-DF2": 9.38}, "methods_on_the_sign": "they agree", "bonds_cut": {"Nb–N": 5}, "atoms_tried": 1, "largest_move_of_the_rest_Å": 0.2}]}, "the_modified_layer": {"about": "All in r²SCAN+rVV10, as means over each group. For the surface's own atoms, two numbers are the values before and after the modification. Bonds are judged by distance. A back bond joins two of the starting surface's atoms, other than H and terminal groups, and counts as broken once it's 25% longer or another atom has gone into it. ICOHP (more negative for a stronger covalent bond, and not a bond energy) and the bond order ICOBI come from our DFT code's own, still provisional projection, and compare only between bonds of the same elements. Bader's charges are left out where their basins are in doubt. Löwdin's depend on the projection, and show only trends.", "added_atoms": [{"atoms": "2 S, bonded to 1 Nb", "height_over_those_Å": 2.16, "Bader_charge_e": -0.71, "Löwdin_charge_e": -0.27, "S–Nb": {"length_Å": 2.159, "ICOHP_eV": -8.16, "ICOBI": 2.08}}], "lowest_and_highest_added_atom_over_the_starting_top_Å": [2.5, 2.5], "mean_distance_to_the_nearest_like_added_atom_Å": {"S": 4.4}, "the_surface's_atoms": [{"atoms": "2 Nb, bonded to 1 S of the added atoms", "rise_Å": 0.65, "Bader_charge_e": [1.81, 2.07], "change_of_Löwdin_charge_e": 0.07, "back_bonds_an_atom": {"before": 5.0, "kept": 4.0, "broken": 1.0}, "kept_back_bonds": {"to": "N", "length_Å": [2.222, 2.235], "ICOHP_eV": [-3.57, -3.39], "ICOBI": [0.533, 0.499]}}], "broken_back_bonds_in_the_cell": 2}, "levels_eV": {"work_function_before_and_after": {"r²SCAN+rVV10": [3.18, 4.82], "RPBE": [3.0, 4.64], "rev-vdW-DF2": [3.56, 4.98]}, "its_change": {"r²SCAN+rVV10": 1.65, "RPBE": 1.64, "rev-vdW-DF2": 1.42}}, "other_structures": {"others_that_r²SCAN+rVV10_relaxed_to_within_0.01_to_0.2_eV_a_cell": 0}, "structure": {"about": "Relaxed in r²SCAN+rVV10, in Cartesian Å, and without its 32 deepest atoms.", "cell": [[8.805, 0.0, 0.0], [0.0, 8.805, 0.0], [0.0, 0.0, 26.0]], "added": ["S 2.14 6.62 11.26", "S 2.14 2.21 11.26"], "others": ["Nb 2.19 6.61 9.10", "Nb 2.19 2.21 9.10", "N 6.60 0.02 8.75", "N 6.60 4.42 8.74", "N 4.35 6.60 8.70", "N 4.35 2.20 8.70", "N 0.01 6.58 8.62", "N 0.01 2.18 8.62", "N 2.21 4.41 8.61", "N 2.21 0.00 8.61", "Nb 4.41 4.38 8.46", "Nb 4.41 8.78 8.46", "Nb 6.55 6.62 8.45", "Nb 6.55 2.22 8.45", "Nb 0.03 8.77 8.44", "Nb 0.03 4.37 8.44", "Nb 4.47 6.74 6.50", "Nb 4.47 2.33 6.50", "N 2.27 2.16 6.48", "N 2.27 6.56 6.48", "Nb 6.47 8.71 6.47", "Nb 6.47 4.31 6.47", "Nb 0.11 6.76 6.45", "Nb 0.12 2.36 6.45", "Nb 2.06 4.34 6.45", "Nb 2.06 8.74 6.45", "N 4.27 0.14 6.39", "N 4.27 4.54 6.39", "N 6.69 6.50 6.39", "N 6.69 2.10 6.39", "N 8.67 4.56 6.38", "N 8.67 0.16 6.38"]}, "run_times": ["r²SCAN+rVV10 relaxation of the starting surface in our DFT code, with other functionals' single points (64 atoms): 2,398 s on 16 vCPUs (Intel Xeon).", "r²SCAN+rVV10 relaxations of a gas in our DFT code, with other functionals' single points, 6 runs (1 to 3 atoms): 29 to 966 s each on 8 vCPUs (AMD EPYC, AMD EPYC 9755).", "relaxations with the treatment undone, on the learned potential PET-MAD-S (1.6): 27 s on 32 vCPUs (AMD EPYC 9755).", "r²SCAN+rVV10 relaxations of the surfaces that products leave behind, in our DFT code, with other functionals' single points, 2 runs (63 to 64 atoms): 1,122 to 1,538 s each on 32 vCPUs (AMD EPYC 9755, Intel Xeon 6975P-C).", "basin hopping on the learned potentials PET-MAD-XS and PET-MAD-S (1.6), 2 runs (66 atoms): 650 to 707 s each on 16 vCPUs (AMD EPYC).", "r²SCAN+rVV10 relaxations of a coverage's candidates in our DFT code, with other functionals' single points, 2 runs (66 atoms): 976 to 2,130 s each on 32 vCPUs (AMD EPYC 9755, Intel Xeon 6975P-C).", "relaxations with a learned potential, and not DFT, 2 runs (66 atoms): 1 to 2 s each on one shared H100.", "a look for atoms to remove, on the learned potential PET-MAD-S (1.6): 35 s on 32 vCPUs (AMD EPYC 9755)."]}